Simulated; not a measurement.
{"fragment": "H", "formula": "H", "covered_by": "CH3*, 7 in the cell, or 6.9 a nm²", "face": "Ru(0001)", "about": "Part of a network of reactions for the thermal atomic layer deposition of Ru on itself. The slab was cut from the crystal at rev-vdW-DF2's lattice (a = 2.711, c = 4.276 Å), and is 6.4 Å thick, with its lowest 50% of atoms held. In rev-vdW-DF2's tests of this slab with Cl, CO and an adatom, a finer k-mesh than the energies' moved an energy of adsorption by up to 0.01 eV (0.5%), a wider cell (where the site was the same) by 0.01 eV (0.6%), and more held layers by 0.07 eV (3.3%), where the percentages are of those energies' mean size.", "method": "Plane-wave PAW DFT in our DFT code. rev-vdW-DF2 made the structures and vibrations, from starts that learned potentials proposed, and r²SCAN+rVV10, optB88-vdW and RPBE are single points on those structures. optB88-vdW is close kin to rev-vdW-DF2, so their agreement shows little. RPBE has no dispersion, so it binds large fragments too weakly, to the slab and to each other. A star marks what is adsorbed. Energies are electronic, with no zero-point energy unless they say so. PET-MAD ran with D3 dispersion. The slab is Ru64, with its lowest 32 atoms held, in a cell of 1.02 nm² by 22.5 Å, with a dipole correction. Its k-mesh is 2×2 shifted for structures and 3×3 shifted for energies, which are extrapolated from a Gaussian smearing of 0.2 eV. Each energy had a search for lower electronic states. rev-vdW-DF2's also tested for a magnet, and the other methods have spin only where it found one. In a bond or a structure the slab's atoms are marked (s) and the layer's (l), and z is from the slab's highest atom under the layer alone. Atoms count as bonded within 1.22 times the sum of their covalent radii plus 0.1 Å, and hollows of different stacking aren't told apart. Wavenumbers are with the slab held still, so by the reduced mass the stretch of a bond to one of its atoms is too low, by up to about half where that atom is much the lighter. The layer is held still too, so the stretch of a heavy atom's bond to one of its light atoms can be several times too low. The layer's copies are spectators, and whatever the equation names is added to them. Every structure has that same count, which stay whole on the slab but are arranged anew, and its energy is taken against the layer alone, as its own search arranged it, which needn't be the lowest way. What is added can squeeze the spectators into the rest of a small cell, which can cost more than on a wide face at this coverage. Only a metal atom that is added, bare or in a complex, may bond to spectators, and not if one of its ligands is their like. Any other bond to one counts as another species, and so as another step. Whether such a layer would form, or last at a process's temperature, isn't tested here.", "the_layer_alone_in_rev-vdW-DF2": {"copies_by_their_bonds": {"C to 3 Ru": 4, "C to 1 Ru": 2, "C to 2 Ru": 1}}, "known_errors": ["Against 9 binding energies of H, O and small molecules on Ru, Rh and Ir, derived from measurements, the mean absolute error was 0.33 eV (29% of the mean size) in rev-vdW-DF2, 0.49 (43%) in r²SCAN+rVV10, 0.33 (29%) in optB88-vdW and 0.29 (25%) in RPBE. In rev-vdW-DF2, all of them were too strong. RPBE's error is mostly that of NH₃ and two alkanes, which it binds too weakly or not at all. In rev-vdW-DF2, 7 differences between them of over 0.2 eV (0.61 on average) were 25% off, and 100% had the right sign. So rev-vdW-DF2 missed our pass mark (0.2 eV and 25%, with differences under 50% off and 85% right in sign). Trends between faces are barely tested. No measured case had a halogen, a precursor or a large ligand, or was on Mo or a compound.", "That check is of clean faces. Among spectators only two values were checked, water's binding among O on Ru and CO's barrier to burning among O on Rh (with 0.44 of a layer, against the measured 0.5), and the mean absolute error was 0.18 eV (20% of the mean size) in rev-vdW-DF2, 0.33 (37%) in r²SCAN+rVV10, 0.18 (21%) in optB88-vdW and 0.27 (30%) in RPBE. These are too few for a pass.", "A lower arrangement may exist. A fragment that is no step's reactant has seldom had such a start.", "Of 161 random states and tops on covered faces, a search twice as long from another seed found one lower by over 0.1 eV for 29 (18%), by 1.12 eV at most, and only a higher one for 25. It found one for 1 of the 2 that had none.", "In 14 random cases with no spin in the narrower cells, VASP's r²SCAN+rVV10 gave the saddles' heights over their two ends within 0.008 eV of this program's on average (1.0% of their mean size), and 0.04 eV at worst."], "search": "The learned potential PET-MAD relaxed 72 starts, and then 32 changes to the lowest. Some were set aside, as a spectator rose out of contact with the slab (5 starts); a spectator broke up (3 starts). Another learned potential relaxed the lowest again. DFT relaxed 5 of the proposed structures.", "reaction": "0.5 H2(g) → H*", "its_energy_eV": {"covered": {"rev-vdW-DF2": -0.38, "r²SCAN+rVV10": -0.49, "optB88-vdW": -0.31, "RPBE": -0.2, "range": "0.29 eV, 84% of their mean size (0.18 eV without RPBE)", "signs": "agree"}, "clean": {"rev-vdW-DF2": -0.62, "r²SCAN+rVV10": -0.73, "optB88-vdW": -0.56, "RPBE": -0.47}}, "rise_from_the_clean_face_eV": {"rev-vdW-DF2": 0.24, "r²SCAN+rVV10": 0.24, "optB88-vdW": 0.24, "RPBE": 0.27, "range": "0.03 eV, 12% of their mean size (0.00 eV without RPBE)", "signs": "agree"}, "in_rev-vdW-DF2": {"bonded": "H to 3 Ru", "bonded_on_the_clean_face": "H to 3 Ru", "bonds_to_the_slab_Å": {"H1–Ru(s)": [1.86, 1.88, 1.9]}, "bader_charge_e": -0.25, "work_function_eV": {"the_layer_alone": 4.08, "with_it": 4.06}, "wavenumbers_cm-1": "757 867 1107", "to_the_nearest_spectators_Å": ["H1–H(l) 2.41", "H1–H(l) 2.51", "H1–H(l) 2.52"], "structure_Å": "H1 0.00 0.00 0.93; Ru(s) -1.38 -0.81 -0.03; Ru(s) 1.44 -0.75 -0.01; Ru(s) 0.02 1.63 -0.05; H(l) 1.98 -0.54 2.20; H(l) -1.84 -1.12 2.22; H(l) 0.00 2.16 2.22"}, "run_times": ["a search for a fragment's layers with the learned potential PET-MAD (120 atoms): 2,572 s on 16 vCPUs (AMD EPYC).", "anneals by molecular dynamics, and relaxations with a learned potential, and not DFT (92 atoms): 92 s on one shared H100.", "relaxations with a learned potential, and not DFT, 2 runs (92 to 93 atoms): 1 to 2 s each on one shared H100.", "rev-vdW-DF2 relaxation of a slab in our DFT code, 9 runs (92 to 93 atoms): 46 to 153 s each on 16 vCPUs (AMD EPYC, Intel Xeon).", "rev-vdW-DF2 single point on a slab in our DFT code, with a search for lower electronic states, 3 runs (92 to 93 atoms): 49 to 230 s each on 16 vCPUs (AMD EPYC, Intel Xeon).", "a search for a fragment's poses with the learned potential PET-MAD (65 atoms): 41 s on 16 vCPUs (AMD EPYC).", "a search for a fragment's poses among spectators with the learned potential PET-MAD (93 atoms): 267 s on 16 vCPUs (AMD EPYC).", "r²SCAN+rVV10 single point on a slab in our DFT code, with a search for lower electronic states, 2 runs (92 to 93 atoms): 120 to 561 s each on 16 vCPUs (AMD EPYC, Intel Xeon).", "optB88-vdW single point on a slab in our DFT code, with a search for lower electronic states, 2 runs (92 to 93 atoms): 42 to 112 s each on 16 vCPUs (AMD EPYC, Intel Xeon).", "RPBE single point on a slab in our DFT code, with a search for lower electronic states, 2 runs (92 to 93 atoms): 30 to 34 s each on 16 vCPUs (AMD EPYC).", "rev-vdW-DF2 force constants of an adsorbate by finite differences in our DFT code (93 atoms): 261 s on 16 vCPUs (Intel Xeon)."]}